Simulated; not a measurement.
{"material": "amorphous Co₇₀B₂₄Fe₆", "nominal_atomic_percent": {"B": 24.0, "Co": 70.0, "Fe": 6.0}, "how_its_cells_were_made": "The learned potential PET-OMat-S 1.0 cooled 4 melts of about 100 atoms (starting temperature 2400 to 2800 K) at 67 to 76 K/ps, with its pressure corrected to DFT's, to 45% of their starting temperature, and then to 300 K in a few ps. VASP, in r²SCAN at one k-point, with collinear spin from a ferromagnetic start, then relaxed each glass's atoms and volume at 0 K. So fast a quench leaves more disorder than a real glass has, and the composition may really crystallise or unmix.", "cell": "Number 2 of 4. One cell's values scatter about the glass's.", "atoms_in_the_cell": {"B": 24, "Co": 70, "Fe": 6}, "structure": {"method": "A learned potential's quench, relaxed in r²SCAN by VASP.", "cubic_cell_side_angstrom": 9.872, "positions_angstrom": {"B": [[3.46, 4.5, 6.49], [8.63, 0.86, 8.04], [0.65, 5.85, 5.71], [3.24, 4.97, 3.63], [1.78, 2.32, 8.22], [2.29, 0.56, 2.0], [1.41, 3.52, 9.57], [2.1, 8.78, 4.67], [4.63, 0.33, 7.41], [8.46, 4.2, 8.26], [2.39, 2.07, 5.01], [3.14, 7.89, 5.85], [4.25, 7.0, 6.97], [5.59, 8.02, 2.61], [8.39, 0.3, 1.24], [7.48, 4.8, 6.97], [2.22, 3.35, 1.21], [5.54, 7.94, 0.82], [0.36, 6.83, 3.01], [7.0, 0.66, 5.47], [7.31, 8.39, 3.27], [7.05, 7.89, 7.37], [0.87, 8.44, 8.43], [5.7, 1.21, 1.07]], "Co": [[8.94, 0.69, 6.02], [4.13, 5.86, 5.12], [0.87, 2.32, 6.3], [5.4, 2.11, 8.2], [9.06, 8.39, 1.96], [4.02, 3.18, 4.48], [1.49, 6.95, 1.34], [9.55, 7.41, 9.73], [8.21, 6.64, 3.58], [5.14, 8.62, 6.24], [4.12, 6.47, 2.47], [3.69, 7.4, 0.25], [1.92, 2.48, 2.99], [5.29, 5.47, 0.55], [8.21, 0.36, 3.67], [6.77, 0.14, 7.43], [0.99, 0.44, 7.68], [6.11, 6.24, 6.62], [4.09, 9.21, 1.84], [3.19, 8.51, 7.93], [1.08, 8.24, 6.34], [1.69, 8.73, 2.75], [3.6, 3.22, 9.3], [7.71, 2.02, 2.0], [1.94, 4.23, 5.15], [9.41, 4.19, 6.4], [6.2, 4.32, 8.53], [9.63, 2.59, 8.63], [5.75, 3.16, 0.73], [7.34, 1.34, 9.6], [1.98, 9.11, 0.26], [3.31, 2.58, 6.82], [3.44, 0.74, 3.76], [3.2, 0.93, 8.68], [9.84, 3.28, 1.58], [5.51, 7.44, 8.62], [3.75, 1.65, 1.2], [7.46, 8.61, 9.52], [2.72, 5.18, 0.37], [5.57, 4.68, 3.49], [5.14, 1.37, 5.72], [8.89, 8.63, 7.57], [3.93, 8.23, 4.04], [1.47, 1.63, 0.39], [9.72, 4.96, 4.07], [5.4, 2.01, 2.96], [1.9, 6.7, 4.28], [6.63, 9.5, 1.68], [8.53, 6.56, 5.95], [5.79, 9.68, 4.0], [7.48, 8.56, 5.44], [7.56, 2.56, 7.11], [3.92, 3.9, 2.06], [9.26, 5.72, 1.65], [5.47, 3.84, 6.28], [1.62, 4.91, 2.52], [7.75, 6.23, 8.6], [2.38, 6.24, 6.67], [4.12, 5.41, 8.21], [0.1, 5.0, 9.5], [1.9, 6.76, 8.88], [7.44, 4.68, 5.0], [7.05, 2.45, 4.51], [0.11, 6.34, 7.61], [9.42, 2.6, 4.09], [0.2, 0.81, 2.23], [1.73, 4.31, 7.77], [9.59, 0.04, 9.64], [0.98, 0.62, 4.51], [7.87, 4.08, 0.35]], "Fe": [[7.21, 6.75, 1.27], [6.05, 6.94, 4.31], [7.71, 4.24, 2.7], [2.93, 0.25, 6.1], [5.1, 9.69, 9.48], [9.67, 8.4, 4.38]]}}, "density": {"method": "The volume that VASP's r²SCAN gave after the learned potential's quench.", "known_error": "Against 31 measured amorphous metals it was 3% high on average, and its root-mean-square error in a change was 9%.", "g_per_cm3": 8.15}}